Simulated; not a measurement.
{"material": "amorphous SiO₂/largely crystalline HfO₂ with an oxide layer of Ra, at 3.6×10¹⁴ cations/cm²", "family": "thinner and thicker dipole layers between amorphous silica and largely crystalline hafnia", "design": {"dopant": "Ra", "codopant": null, "share": 50, "cations": 4}, "added_cations_1e14_per_cm2": {"Ra": 3.63}, "method": "Learned potentials made this structure. NEP89 quenched the two films, and PET-MAD relaxed them, and then, with every mass set to 25 u, melted the middle of the stack at 5000 K, held it at 3200 K for 4.5 ps, cooled it to 1400 K in 9 ps and then to 100 K, and relaxed it. r²SCAN at 500 eV (PAW, Γ point, dipole correction) then relaxed it for up to 12 steps, towards 0.12 eV/Å. Atoms tagged 0 stayed where the potentials put them, and those tagged 2 moved as one body. The undoped stacks' and crystalline oxides' values were calculated beforehand in the DFT code, with the same PAW files. A threshold shift is the vacuum step of a blank, which is the same stack with a layer of HfO₂, less this stack's. The blank's layer has as many cations as this one. What HSE06 adds to the blank is taken from a blank with eight. No cell was tested for whether bonds still join the silica to the hafnia.", "check_against_measurements": "At this dose the method failed its check. With La, Al and Y, mean shifts from the blank were 0.165 V off, where predicting no shift gives 0.166, though the three came out in the measured order. From the stack with no layer, which wasn't the check's zero, they were 0.05 V off. The measured values were interpolated or scaled from other doses, and the other elements and quantities are unchecked at this one. No measured shift was compared for Ra.", "limits": "There is no silicon channel, gate metal or fixed charge, and the layer was put at the interface by hand. The potentials have no explicit long-range electrostatics. PET-MAD's energies favour large dipoles more than r²SCAN's do, so it probably exaggerates differences between layers. The slab's free faces can set its gap. The melt's height is fixed by an assumed volume for each oxide, which the added thickness mostly repeats.", "note": "This is one small glass. Its step scatters from glass to glass by 0.6 to 1.2 V, depending on the layer, so only the mean of many is a prediction. A state's shares are as the DFT code divides it among the atoms, and another division would give other shares.", "zero_of_the_shifts": "The blank only adds HfO₂ to HfO₂, which should shift nothing, yet its vacuum step lies 0.21 ± 0.05 V from that of the stack with no layer, for an unknown cause. So the zero of these shifts is unsure by about that much, and those from the blank were mostly more negative than the measured ones.", "threshold_shift_of_all_cells_V": {"mean": -0.875, "standard_error": 0.082, "cells": 128, "mean_from_the_stack_with_no_layer": -0.662}, "r2SCAN": {"vacuum_step_hafnia_less_silica_eV": -0.491, "slab_gap_eV": 4.159, "highest_filled_state_shares": {"Si": 0.0, "O": 0.95, "Hf": 0.05, "Ra": 0.0}, "lowest_empty_state_shares": {"Si": 0.06, "O": 0.63, "Hf": 0.16, "Ra": 0.15}, "threshold_shift_V": -0.44, "largest_force_left_eV_per_angstrom": 0.084, "dopants": {"Ra": {"effective_coordination_number": 4.96, "oxygen_bond_angstrom": 2.791, "share_of_its_oxygens_on_Si": 0.33, "share_of_its_oxygens_on_Hf": 0.67}}, "Si_O_Si_bridges": 46, "oxygens_on_one_Si": 4, "O_O_bonds": 0}, "structure_from_the_learned_potentials": {"cell_angstrom": [10.5, 10.5, 28.0], "elements": "Si O Si O O Si Si O Si O O O O Si O Si O O O O Si O Si O O Si Si Si O O O O Si O O Si O O O Si O O O Si O Si O O O O O O O Si Si O O O O O O O Si Si Si O Si O O Si O O O Hf O O O Hf Hf O Hf O O O O O O O O O O Hf O O O Hf O O O Hf O O O O O Hf O O O Hf O Hf O Hf Hf O Hf O O O O O Hf Hf O Hf Hf O O O Hf O Hf Hf O O Hf O O O Hf O Hf Hf O Ra Ra Ra Ra O O O", "tags": "00001100011011111111101000011110101011010100110101001100111000000000110012211121221212212221111111212211222122122122121112221111221221122122211111111111", "positions_angstrom": [[4.75, 7.036, 8.51], [2.42, 5.132, 5.764], [0.911, 1.338, 6.029], [9.968, 1.146, 5.26], [8.314, 0.651, 11.866], [7.283, 5.617, 9.178], [4.015, 5.354, 6.142], [6.361, 6.863, 8.72], [9.177, 10.267, 5.693], [8.874, 8.653, 11.336], [5.602, 0.937, 11.798], [8.077, 5.046, 7.862], [2.029, 4.357, 12.364], [4.225, 0.892, 10.904], [6.338, 4.6, 10.029], [1.264, 9.133, 12.826], [3.128, 4.366, 10.008], [1.637, 6.312, 8.92], [4.507, 0.975, 9.315], [1.97, 8.892, 9.372], [1.753, 4.728, 9.235], [4.184, 5.686, 7.75], [3.029, 8.553, 10.542], [8.884, 2.545, 7.974], [4.571, 6.675, 5.353], [6.017, 2.934, 6.116], [1.333, 4.062, 6.357], [7.054, 1.51, 11.279], [2.187, 8.12, 11.875], [6.727, 5.599, 12.6], [3.724, 9.884, 11.151], [9.097, 10.41, 7.333], [0.416, 4.674, 11.851], [2.568, 8.235, 5.373], [3.182, 2.048, 11.394], [8.727, 3.839, 7.001], [0.338, 10.216, 11.949], [7.023, 1.279, 9.661], [7.56, 3.459, 5.912], [9.41, 7.186, 10.798], [10.188, 4.301, 6.364], [7.147, 3.01, 11.86], [1.618, 2.688, 5.523], [0.97, 7.788, 8.725], [10.08, 7.756, 9.455], [9.428, 10.196, 11.117], [4.386, 8.223, 7.449], [10.056, 3.852, 12.907], [6.209, 0.022, 7.368], [9.731, 0.477, 9.716], [0.701, 8.116, 7.191], [10.209, 9.089, 5.172], [0.54, 4.264, 10.249], [3.254, 3.7, 11.461], [6.171, 10.5, 5.738], [0.667, 1.459, 7.628], [8.295, 6.171, 10.297], [4.687, 4.061, 12.079], [4.094, 7.47, 9.961], [5.818, 1.536, 5.277], [7.659, 10.104, 5.163], [1.819, 3.884, 7.879], [4.148, 8.184, 5.827], [5.887, 1.155, 8.478], [1.2, 8.951, 5.887], [4.926, 4.071, 5.724], [9.696, 1.158, 8.219], [5.078, 9.391, 5.237], [10.383, 6.261, 11.756], [6.26, 4.417, 11.672], [1.77, 10.483, 5.898], [5.759, 2.565, 7.687], [1.632, 4.252, 19.225], [4.33, 2.533, 22.413], [0.33, 9.536, 20.825], [1.023, 6.347, 16.912], [9.919, 1.066, 17.88], [5.33, 9.486, 18.715], [6.996, 7.782, 21.31], [7.143, 2.388, 17.298], [4.333, 6.031, 22.412], [3.187, 0.783, 22.835], [8.985, 9.287, 18.177], [5.629, 7.781, 22.783], [3.773, 9.442, 17.163], [0.332, 6.035, 20.824], [5.581, 9.535, 20.826], [2.088, 10.045, 13.85], [0.377, 4.282, 22.779], [8.106, 2.532, 21.021], [8.109, 6.033, 21.019], [6.125, 2.065, 15.562], [6.706, 7.832, 19.18], [8.927, 6.433, 18.43], [3.746, 5.815, 17.654], [5.457, 6.153, 18.665], [1.657, 0.718, 19.113], [4.39, 0.852, 18.782], [8.437, 4.283, 22.832], [0.187, 5.674, 18.605], [5.578, 2.534, 20.826], [3.188, 7.784, 22.834], [4.59, 2.72, 17.084], [1.358, 7.841, 19.088], [0.327, 2.532, 20.822], [9.582, 2.532, 22.409], [3.186, 4.283, 22.837], [7.884, 0.979, 15.38], [5.628, 4.282, 22.782], [9.585, 9.532, 22.413], [6.902, 0.717, 19.169], [9.581, 6.032, 22.41], [0.38, 0.784, 22.782], [8.055, 0.521, 17.408], [1.745, 4.283, 21.309], [2.858, 9.534, 21.022], [3.359, 0.992, 17.058], [5.581, 6.032, 20.825], [6.005, 3.753, 14.768], [1.791, 2.208, 16.758], [10.018, 3.964, 17.777], [8.439, 0.785, 22.837], [4.332, 9.533, 22.411], [6.995, 0.783, 21.311], [6.316, 4.35, 19.148], [0.357, 9.699, 18.679], [0.591, 7.829, 15.551], [6.343, 6.519, 16.874], [2.856, 2.534, 21.024], [2.859, 6.032, 21.023], [5.747, 2.47, 18.741], [5.628, 0.784, 22.784], [1.745, 0.782, 21.307], [2.793, 7.606, 17.578], [4.45, 0.921, 15.33], [8.107, 9.533, 21.029], [1.747, 7.783, 21.308], [6.601, 9.528, 17.083], [8.438, 7.78, 22.836], [0.379, 7.784, 22.781], [6.994, 4.283, 21.308], [9.123, 7.527, 15.784], [7.902, 7.703, 17.394], [0.715, 2.583, 18.478], [4.205, 7.832, 19.045], [3.572, 4.716, 15.353], [8.188, 5.184, 14.577], [4.515, 9.016, 14.39], [0.076, 1.575, 14.396], [1.08, 9.263, 16.825], [2.722, 7.443, 15.456], [0.259, 8.169, 13.63]]}, "structure_after_r2SCAN": {"cell_angstrom": [10.5, 10.5, 28.0], "elements": "Si O Si O O Si Si O Si O O O O Si O Si O O O O Si O Si O O Si Si Si O O O O Si O O Si O O O Si O O O Si O Si O O O O O O O Si Si O O O O O O O Si Si Si O Si O O Si O O O Hf O O O Hf Hf O Hf O O O O O O O O O O Hf O O O Hf O O O Hf O O O O O Hf O O O Hf O Hf O Hf Hf O Hf O O O O O Hf Hf O Hf Hf O O O Hf O Hf Hf O O Hf O O O Hf O Hf Hf O Ra Ra Ra Ra O O O", "tags": "00001100011011111111101000011110101011010100110101001100111000000000110012211121221212212221111111212211222122122122121112221111221221122122211111111111", "positions_angstrom": [[4.75, 7.036, 8.51], [2.42, 5.132, 5.764], [0.911, 1.338, 6.029], [9.968, 1.146, 5.26], [8.31, 0.633, 11.85], [7.306, 5.634, 9.18], [4.015, 5.354, 6.142], [6.361, 6.863, 8.72], [9.177, 10.267, 5.693], [8.862, 8.65, 11.379], [5.607, 0.953, 11.763], [8.077, 5.046, 7.862], [2.11, 4.432, 12.338], [4.225, 0.919, 10.887], [6.378, 4.608, 10.017], [1.318, 9.191, 12.757], [3.163, 4.415, 9.971], [1.598, 6.3, 8.895], [4.502, 0.988, 9.293], [2.026, 8.891, 9.282], [1.759, 4.727, 9.239], [4.184, 5.686, 7.75], [3.039, 8.579, 10.497], [8.884, 2.545, 7.974], [4.571, 6.675, 5.353], [6.017, 2.934, 6.116], [1.333, 4.062, 6.357], [7.068, 1.501, 11.252], [2.179, 8.131, 11.798], [6.871, 5.597, 12.547], [3.716, 9.912, 11.109], [9.097, 10.41, 7.333], [0.478, 4.671, 11.872], [2.568, 8.235, 5.373], [3.222, 2.11, 11.359], [8.727, 3.839, 7.001], [0.364, 10.244, 11.875], [7.035, 1.253, 9.634], [7.56, 3.459, 5.912], [9.438, 7.195, 10.845], [10.188, 4.301, 6.364], [7.192, 3.003, 11.794], [1.618, 2.688, 5.523], [0.97, 7.788, 8.725], [10.135, 7.845, 9.538], [9.429, 10.184, 11.106], [4.386, 8.223, 7.449], [10.183, 3.827, 12.951], [6.209, 0.022, 7.368], [9.716, 0.479, 9.702], [0.701, 8.116, 7.191], [10.209, 9.089, 5.172], [0.576, 4.244, 10.268], [3.314, 3.76, 11.429], [6.171, 10.5, 5.738], [0.667, 1.459, 7.628], [8.36, 6.202, 10.236], [4.742, 4.123, 12.043], [4.113, 7.478, 9.957], [5.818, 1.536, 5.277], [7.659, 10.104, 5.163], [1.819, 3.884, 7.879], [4.148, 8.184, 5.827], [5.887, 1.155, 8.478], [1.2, 8.951, 5.887], [4.926, 4.071, 5.724], [9.696, 1.158, 8.219], [5.078, 9.391, 5.237], [10.406, 6.242, 11.772], [6.329, 4.422, 11.667], [1.77, 10.483, 5.898], [5.759, 2.565, 7.687], [1.742, 4.126, 19.086], [4.438, 2.414, 22.271], [0.438, 9.418, 20.682], [1.164, 6.229, 16.797], [10.002, 0.979, 17.748], [5.423, 9.356, 18.569], [7.104, 7.664, 21.168], [7.216, 2.286, 17.169], [4.441, 5.913, 22.27], [3.295, 0.665, 22.692], [9.092, 9.216, 18.051], [5.737, 7.662, 22.64], [3.866, 9.314, 17.026], [0.44, 5.916, 20.682], [5.688, 9.416, 20.684], [2.192, 10.101, 13.718], [0.485, 4.164, 22.637], [8.214, 2.414, 20.879], [8.216, 5.914, 20.877], [6.153, 1.916, 15.452], [6.813, 7.714, 19.046], [9.109, 6.439, 18.395], [3.912, 5.707, 17.453], [5.591, 6.02, 18.504], [1.768, 0.62, 18.948], [4.497, 0.716, 18.64], [8.544, 4.164, 22.69], [0.316, 5.585, 18.484], [5.686, 2.415, 20.684], [3.296, 7.665, 22.692], [4.649, 2.59, 16.961], [1.498, 7.739, 18.949], [0.435, 2.413, 20.68], [9.69, 2.413, 22.267], [3.294, 4.165, 22.695], [7.952, 0.858, 15.265], [5.736, 4.163, 22.64], [9.692, 9.413, 22.27], [7.002, 0.61, 19.038], [9.689, 5.913, 22.267], [0.488, 0.665, 22.639], [8.14, 0.423, 17.281], [1.853, 4.164, 21.166], [2.966, 9.415, 20.88], [3.425, 0.861, 16.935], [5.688, 5.914, 20.683], [6.016, 3.539, 14.568], [1.868, 2.12, 16.589], [10.101, 3.898, 17.65], [8.546, 0.666, 22.695], [4.44, 9.414, 22.269], [7.103, 0.664, 21.169], [6.435, 4.223, 19.021], [0.465, 9.591, 18.537], [0.691, 7.721, 15.432], [6.581, 6.308, 16.775], [2.963, 2.415, 20.882], [2.967, 5.913, 20.88], [5.83, 2.354, 18.6], [5.736, 0.666, 22.642], [1.853, 0.664, 21.165], [2.923, 7.47, 17.408], [4.506, 0.78, 15.218], [8.215, 9.415, 20.886], [1.855, 7.664, 21.166], [6.714, 9.39, 16.958], [8.546, 7.661, 22.694], [0.487, 7.666, 22.638], [7.102, 4.164, 21.166], [9.231, 7.364, 15.676], [8.042, 7.606, 17.287], [0.798, 2.49, 18.306], [4.328, 7.694, 18.894], [3.486, 4.486, 15.234], [8.207, 5.015, 14.642], [4.583, 8.905, 14.211], [0.058, 1.44, 14.337], [1.142, 9.168, 16.677], [2.778, 7.34, 15.281], [0.296, 8.271, 13.573]]}, "run_times": ["melt and quench of 2 cells with the learned potential PET-MAD, 64 runs (152 atoms): 1,861 to 4,522 s each on 4 vCPUs (AMD EPYC, Intel Xeon).", "r²SCAN relaxation, 128 runs (152 atoms): 225 to 1,373 s each on 16 vCPUs (AMD EPYC, Intel Xeon).", "HSE06 single point, 4 runs (152 atoms): 377 to 443 s each on 16 vCPUs (AMD EPYC)."]}